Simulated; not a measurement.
{"formula": "Zr2AgAl3", "space_group": "R-3m", "property": "Bader charges", "method": {"name": "r²SCAN, with Bader's analysis of the density", "program": "our DFT code", "known_error": "In our tests on over 100 crystals, our DFT code's and VASP's mean charges of an element differed by 0.01 e in the median, and by about 0.3 e at most, in perchlorates, where our DFT code's match a calculation with all the electrons."}, "notes": ["A Bader charge is not an oxidation state: in a salt it's usually smaller, and in an alloy it also counts how the atoms share the space.", "Our own script averages the atoms' charges, and gives any maximum of the density on a bond between two like atoms of a non-metal or metalloid to those atoms.", "Electrons between the atoms, as in an electride, count as an atom's unless the density has a maximum there.", "The remaining notes are on the crystal's structure and ground state.", "r²SCAN can give a metal moments that are too large, or that the real one lacks, and can choose the wrong order."], "values": {"mean_charges_e": {"Zr": 1.07, "Ag": -2.05, "Al": -0.03}, "mean_basin_volumes_Å3": {"Zr": 17.4, "Ag": 24.8, "Al": 15.9}}, "structure": {"cell": {"a": 5.387, "c": 12.812}, "sites": [["Zr", "6c", 0, 0, 0.378], ["Ag", "3a", 0, 0, 0], ["Al", "9d", 0.5, 0, 0.5]], "relaxed_in": "r²SCAN", "starting_structure": "a calculated one, made by putting other elements into a structure from the Materials Project or the Crystallography Open Database and relaxing it with the learned potential PET-OMat"}, "ground_state": {"method": "r²SCAN", "program": "our DFT code", "energy_above_hull_meV_per_atom": 7, "magnetic_order": "ferromagnetic"}, "notes_on_the_results": {"notes": ["The remaining notes are on the crystal's structure and ground state.", "The crystal lies 7 meV per atom above another structure of this formula, one from our own calculations in space group P6_3/mmc."]}, "run_times": {"this_property": ["Our DFT code, r²SCAN single point with Bader charges (6 atoms, 1,024 k-points, spin-polarised): 55 s on 4 vCPUs (AMD EPYC)."]}}